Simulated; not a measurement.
{"formula": "NdSbTe", "space_group": "P4/nmm", "property": "orbital make-up of the electronic states", "method": {"name": "r²SCAN+rVV10, with Löwdin's projections of the states", "program": "our DFT code", "known_error": "In our tests on 61 crystals, our DFT code and VASP agreed within 0.05 eV on a centre and 1 point on a share nine times in ten, but another choice of orbitals often changes a share by 10 to 60% of itself, and typically moves a centre by 0.1 eV, or by 0.3 for an early metal's d and 0.7 for a metal's p."}, "notes": ["Our DFT code projects the states on free atoms' orbitals, made orthogonal by Löwdin's method, and our own script averages over energy, so counts and shares are approximate.", "A shell's centre is the mean energy of the middle 80% of its filled states, over all its element's atoms, and its marks are the means around their 10% and 90% points. Its count includes its share of the bonds, so a formally empty shell has one too.", "Energies are from the Fermi level, and states are counted down to −17 eV. A shell may have gaps between its marks, so its centre is a mean and needn't be a level. Weight in a distant band can pull a mark far out, and the centre too.", "Densities of states are of both spins, and are converged to about 5%, except beside narrow peaks and in dips. Those at the Fermi level are averaged over about 0.1 eV, so beside a steep edge they take in its tail.", "The rest of the states lies in shells that aren't named, such as most elements' outer s, or in no orbital, as between the atoms. Most metals' empty p shells aren't projected on, so their neighbours' counts and shares take in part of that weight.", "The d shell of Nd is wide enough to take in part of the neighbours' states, so its weight in the filled states and at the Fermi level can be too high.", "These states are calculated without spin–orbit coupling, which would split Sb 5p and Te 5p.", "The remaining notes are on the crystal's structure and ground state.", "Nd is calculated as trivalent, with its 4f electrons held in the core, so their moment and levels are left out. Its PAW file is pslibrary's, regenerated with an added f projector that was set by agreement with VASP.", "The ground state's values with spin–orbit coupling are our DFT code's without it, plus the changes that VASP finds in r²SCAN, since our DFT code can't add it with our PAW files that hold 4f electrons in the core."], "caution": "Some of these results are doubtful; see the notes after them.", "structure": {"origin_choice": 2, "cell": {"a": 4.32, "c": 9.549}, "sites": [["Nd", "2c", 0.25, 0.25, 0.2757], ["Sb", "2a", 0.75, 0.25, 0], ["Te", "2c", 0.25, 0.25, 0.6234]], "relaxed_in": "r²SCAN+rVV10", "starting_structure": "a calculated one from the Materials Project"}, "values": {"filled_shells": {"Nd 5d": {"electrons_per_atom": 2.1, "centre_eV": null, "lower_mark_eV": null, "upper_mark_eV": -0.8}, "Sb 5s": {"electrons_per_atom": 1.7, "centre_eV": -9.09, "lower_mark_eV": -11.2, "upper_mark_eV": -4.4}, "Sb 5p": {"electrons_per_atom": 3.3, "centre_eV": -2.65, "lower_mark_eV": null, "upper_mark_eV": -0.7}, "Te 5s": {"electrons_per_atom": 1.7, "centre_eV": -10.61, "lower_mark_eV": -11.1, "upper_mark_eV": -9.9}, "Te 5p": {"electrons_per_atom": 4.5, "centre_eV": -2.21, "lower_mark_eV": -3.8, "upper_mark_eV": -0.8}}, "states_at_the_fermi_level_per_eV_per_atom": 0.19, "mean_states_per_eV_per_atom_in_ranges_from_the_fermi_level": {"−1.5 to 0 eV": 0.63, "−0.3 to 0 eV": 0.31, "0 to 0.3 eV": 0.078, "0 to 1.5 eV": 0.15}, "shares_at_the_fermi_level_percent": {"Te 5p": 48, "Sb 5p": 33, "Nd 5d": 10, "Sb 5s": 5, "Te 5s": 1, "the rest": 4}, "states_at_the_fermi_level_per_eV_per_atom_of_its_element": {"Nd 5d": 0.054, "Sb 5s": 0.025, "Sb 5p": 0.18, "Te 5s": 0.006, "Te 5p": 0.27}}, "ground_state": {"method": "r²SCAN+rVV10", "program": "our DFT code", "energy_above_hull_meV_per_atom": 0, "magnetic_order_without_4f_moments": "none"}, "notes_on_the_results": {"notes": ["Part of Nd 5d lies far down, among the s bands, which pull its lower mark down to −8.4 eV, and can pull its centre too, which comes out at −2.52 eV, so neither is given as a value.", "Part of Sb 5p lies far down, among the s bands, which pull its lower mark down to −6.6 eV, so that isn't given as a value.", "Averaged over about 0.1 eV, the curve that gives the ranges' means has 0.103 at its own Fermi level, so the figures at the Fermi level depend much on how the states are smeared and sampled.", "Within 1.5 eV of the Fermi level the density of states, per eV and atom and averaged over about 0.1 eV, is highest (0.92) at the lower end of that range. Within 1.5 eV of the Fermi level it is lowest (0.061) at +0.10 eV."]}, "run_times": {"this_property": ["Our DFT code, r²SCAN+rVV10 single point with density of states (6 atoms, 147 k-points, 1,575-point k-mesh for the density of states): 9 s on 16 vCPUs (AMD EPYC)."]}}